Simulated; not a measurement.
{"fragment": "HI", "formula": "HI", "covered_by": "(Cp)*, 4 in the cell, or 2.3 a nm²", "abbreviations": {"Cp": "cyclopentadienyl, C5H5"}, "face": "Mo(110)", "about": "Part of a network of reactions for the thermal atomic layer deposition of Mo on itself. The slab was cut from the crystal at rev-vdW-DF2's lattice (a = 3.149 Å), and is 6.7 Å thick, with its lowest 50% of atoms held. In rev-vdW-DF2's tests of this slab with Cl, CO and an adatom, a finer k-mesh than the energies' moved an energy of adsorption by up to 0.03 eV (1.5%), a wider cell (where the site was the same) by 0.02 eV (0.8%), and more held layers by 0.02 eV (0.9%), where the percentages are of those energies' mean size. ", "method": "Plane-wave PAW DFT in our DFT code. rev-vdW-DF2 made the structures and vibrations, from starts that learned potentials proposed, and r²SCAN+rVV10, optB88-vdW and RPBE are single points on those structures. optB88-vdW is close kin to rev-vdW-DF2, so their agreement shows little. RPBE has no dispersion, so it binds large fragments too weakly, to the slab and to each other. A star marks what is adsorbed. Energies are electronic, with no zero-point energy unless they say so. PET-MAD ran with D3 dispersion. The slab is Mo100, with its lowest 50 atoms held, in a cell of 1.75 nm² by 22.5 Å, with a dipole correction. Its k-mesh is 2×2 shifted for structures and 3×3 for energies, which are extrapolated from a Gaussian smearing of 0.2 eV. Each energy had a search for lower electronic states. rev-vdW-DF2's also tested for a magnet, and the other methods have spin only where it found one. In a bond or a structure the slab's atoms are marked (s) and the layer's (l), and z is from the slab's highest atom under the layer alone. Atoms count as bonded within 1.22 times the sum of their covalent radii plus 0.1 Å, and hollows of different stacking aren't told apart. Wavenumbers are with the slab held still, so by the reduced mass the stretch of a bond to one of its atoms is too low, by up to about half where that atom is much the lighter. The layer is held still too, so the stretch of a heavy atom's bond to one of its light atoms can be several times too low. The layer's copies are spectators, and whatever the equation names is added to them. Every structure has that same count, which stay whole on the slab but are arranged anew, and its energy is taken against the layer alone, as its own search arranged it, which needn't be the lowest way. What is added can squeeze the spectators into the rest of a small cell, which can cost more than on a wide face at this coverage. Only a metal atom that is added, bare or in a complex, may bond to spectators, and not if one of its ligands is their like. Any other bond to one counts as another species, and so as another step. Whether such a layer would form, or last at a process's temperature, isn't tested here.", "the_layer_alone_in_rev-vdW-DF2": {"copies_by_their_bonds": {"C to 1 Mo; C to 2 Mo (×4)": 4}}, "known_errors": ["Against 9 binding energies of H, O and small molecules on Ru, Rh and Ir, derived from measurements, the mean absolute error was 0.33 eV (29% of the mean size) in rev-vdW-DF2, 0.49 (43%) in r²SCAN+rVV10, 0.33 (29%) in optB88-vdW and 0.29 (25%) in RPBE. In rev-vdW-DF2, all of them were too strong. RPBE's error is mostly that of NH₃ and two alkanes, which it binds too weakly or not at all. In rev-vdW-DF2, 7 differences between them of over 0.2 eV (0.61 on average) were 25% off, and 100% had the right sign. So rev-vdW-DF2 missed our pass mark (0.2 eV and 25%, with differences under 50% off and 85% right in sign). Trends between faces are barely tested. No measured case had a halogen, a precursor or a large ligand, or was on Mo or a compound.", "That check is of clean faces. Among spectators only two values were checked, water's binding among O on Ru and CO's barrier to burning among O on Rh (with 0.44 of a layer, against the measured 0.5), and the mean absolute error was 0.18 eV (20% of the mean size) in rev-vdW-DF2, 0.33 (37%) in r²SCAN+rVV10, 0.18 (21%) in optB88-vdW and 0.27 (30%) in RPBE. These are too few for a pass.", "A lower arrangement may exist. A fragment that is no step's reactant has seldom had such a start.", "Of 161 random states and tops on covered faces, a search twice as long from another seed found one lower by over 0.1 eV for 29 (18%), by 1.12 eV at most, and only a higher one for 25. It found one for 1 of the 2 that had none.", "In 14 random cases with no spin in the narrower cells, VASP's r²SCAN+rVV10 gave the saddles' heights over their two ends within 0.008 eV of this program's on average (1.0% of their mean size), and 0.04 eV at worst."], "search": "The learned potential PET-MAD relaxed 73 starts, and then 32 changes to the lowest. Some were set aside, as it broke up (23 starts). Another learned potential relaxed the lowest again. DFT relaxed 4 of the proposed structures.", "reaction": "HI(g) → HI*", "its_energy_eV": {"covered": {"rev-vdW-DF2": -0.9, "r²SCAN+rVV10": -0.97, "optB88-vdW": -0.92, "RPBE": 0.01, "range": "0.98 eV, 140% of their mean size (0.07 eV without RPBE)", "signs": "too near zero to tell"}, "clean": {"rev-vdW-DF2": -0.91, "r²SCAN+rVV10": -1.01, "optB88-vdW": -0.89, "RPBE": -0.32}}, "rise_from_the_clean_face_eV": {"rev-vdW-DF2": 0.01, "r²SCAN+rVV10": 0.04, "optB88-vdW": -0.03, "RPBE": 0.32, "range": "0.35 eV, of values near zero (0.07 eV without RPBE)", "signs": "too near zero to tell"}, "in_rev-vdW-DF2": {"bonded": "I to 3 Mo", "bonded_on_the_clean_face": "I to 2 Mo", "bonds_to_the_slab_Å": {"I1–Mo(s)": [2.85, 2.86, 3.25]}, "own_bonds_Å": {"I1–H2": 1.83}, "bader_charge_e": -0.29, "bader_charges_e": {"I1": -0.1, "H2": -0.19}, "work_function_eV": {"the_layer_alone": 3.47, "with_it": 3.64}, "wavenumbers_cm-1": "49 69 99 288 398 1116", "to_the_nearest_spectators_Å": ["I1–H(l) 3.00", "I1–H(l) 3.03", "I1–H(l) 3.39"], "structure_Å": "I1 0.00 0.00 2.31; H2 -1.35 -0.32 3.52; Mo(s) -0.06 -1.48 -0.12; Mo(s) -1.04 1.13 -0.10; Mo(s) 1.77 1.10 -0.18; H(l) 0.26 2.96 2.71; H(l) -1.78 -2.44 2.52; H(l) 2.03 -2.71 2.51"}, "notes": ["Some of the clean face's values are from a cell of another width."], "doubts": ["Some of these results are doubtful; see the notes after them."], "notes_on_the_results": {"doubts": ["In rev-vdW-DF2 1 of 5 starts of HI* on the clean face didn't stay as they were. The lowest of those became H* + I*, 2.49 eV below the given state, which may be short-lived."]}, "run_times": ["a search for a fragment's layers with the learned potential PET-MAD (190 atoms): 2,971 s on 16 vCPUs (AMD EPYC).", "anneals by molecular dynamics, and relaxations with a learned potential, and not DFT (140 atoms): 164 s on one shared H100.", "relaxations with a learned potential, and not DFT, 2 runs (140 to 142 atoms): 1 to 2 s each on one shared H100.", "rev-vdW-DF2 relaxation of a slab in our DFT code, 8 runs (140 to 142 atoms): 162 to 1,111 s each on 16 vCPUs (AMD EPYC, Intel Xeon).", "rev-vdW-DF2 single point on a slab in our DFT code, with a search for lower electronic states, 4 runs (140 to 142 atoms): 57 to 700 s each on 16 vCPUs (AMD EPYC).", "a search for a fragment's poses with the learned potential PET-MAD (102 atoms): 227 s on 16 vCPUs (Intel Xeon).", "a search for a fragment's poses among spectators with the learned potential PET-MAD (142 atoms): 392 s on 16 vCPUs (AMD EPYC).", "r²SCAN+rVV10 single point on a slab in our DFT code, with a search for lower electronic states, 2 runs (140 to 142 atoms): 288 to 674 s each on 16 vCPUs (AMD EPYC, Intel Xeon).", "optB88-vdW single point on a slab in our DFT code, with a search for lower electronic states, 2 runs (140 to 142 atoms): 139 to 230 s each on 16 vCPUs (AMD EPYC, Intel Xeon).", "RPBE single point on a slab in our DFT code, with a search for lower electronic states, 2 runs (140 to 142 atoms): 93 to 96 s each on 16 vCPUs (AMD EPYC).", "rev-vdW-DF2 force constants of an adsorbate by finite differences in our DFT code (142 atoms): 610 s on 16 vCPUs (Intel Xeon)."]}